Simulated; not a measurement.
{"series": "Exchange of Cp in MCp2Me2 with H2O, in the gas", "what_changes": "the central atom, M", "about": "These values are gathered from the members' own records, and the series may have further members that aren't given here. A pair of members is compared in the methods that have both. The methods disagree on it if two put it in opposite orders, each by more than any stated margin, and it's otherwise too close to tell if one is within that margin. Signs are counted likewise. A percentage is null where the mean size is within the margin. Agreement between methods doesn't show that they're right.", "quantities": [{"quantity": "the reaction's enthalpy at 298 K, in kJ/mol", "methods_and_checks": ["Single points, in Gaussian bases, on PBE0-D3(BJ) structures, with shared vibrational and spin–orbit terms. CCSD(T) is in a triple-zeta basis, with MP2's correction to quadruple zeta. A member may never have been made. The check that follows covers only the members that are marked as within it. On 30 measured exchange enthalpies (nearly all the mean, per ligand, of replacing all of a centre's halides, methyls or hydrides with HF or water), ωB97M-V is off by a mean of 5 kJ/mol (11%), and passes the marks that were set beforehand."], "members": [{"member": "TiCp2Me2", "ωB97M-V": 7.6, "PBE0-D3(BJ)": 10.1, "r²SCAN-D4": -0.9, "ωB97M(2)": 27.3, "CCSD(T)": 21.6}, {"member": "ZrCp2Me2", "ωB97M-V": 39.5, "PBE0-D3(BJ)": 41.1, "r²SCAN-D4": 31.3, "ωB97M(2)": 48.1, "CCSD(T)": 45.6}, {"member": "HfCp2Me2", "ωB97M-V": 23.9, "PBE0-D3(BJ)": 23.9, "r²SCAN-D4": 12.6, "ωB97M(2)": 36.7, "CCSD(T)": 20.7}], "agreement": {"margin": 4.0, "all methods": {"on_each_member's_sign": {"agree": 2, "disagree": 0, "too_close_to_tell": 1}, "on_each_pair's_order": {"agree": 2, "disagree": 0, "too_close_to_tell": 1}}, "PBE0-D3(BJ) against ωB97M-V": {"on_each_member's_sign": {"agree": 3, "disagree": 0}, "on_each_pair's_order": {"agree": 3, "disagree": 0}, "mean_difference": 1.37, "mean_absolute_difference_as_percent_of_the_mean_size": 5.8, "mean_absolute_difference_in_changes_between_members_as_percent_of_their_mean_size": 7.8}, "r²SCAN-D4 against ωB97M-V": {"on_each_member's_sign": {"agree": 2, "disagree": 0, "too_close_to_tell": 1}, "on_each_pair's_order": {"agree": 3, "disagree": 0}, "mean_difference": -9.33, "mean_absolute_difference_as_percent_of_the_mean_size": 39.4, "mean_absolute_difference_in_changes_between_members_as_percent_of_their_mean_size": 9.7}, "ωB97M(2) against ωB97M-V": {"on_each_member's_sign": {"agree": 3, "disagree": 0}, "on_each_pair's_order": {"agree": 3, "disagree": 0}, "mean_difference": 13.7, "mean_absolute_difference_as_percent_of_the_mean_size": 57.9, "mean_absolute_difference_in_changes_between_members_as_percent_of_their_mean_size": 34.8}, "CCSD(T) against ωB97M-V": {"on_each_member's_sign": {"agree": 3, "disagree": 0}, "on_each_pair's_order": {"agree": 2, "disagree": 0, "too_close_to_tell": 1}, "mean_difference": 5.63, "mean_absolute_difference_as_percent_of_the_mean_size": 32.8, "mean_absolute_difference_in_changes_between_members_as_percent_of_their_mean_size": 53.9}}}, {"quantity": "the saddle point's enthalpy over the separate reactants at 298 K, in kJ/mol", "methods_and_checks": ["Single points, in Gaussian bases, on PBE0-D3(BJ) structures, with shared vibrational and spin–orbit terms. CCSD(T) is in a triple-zeta basis, with MP2's correction to quadruple zeta. A member may never have been made. The check that follows covers only the members that are marked as within it. A check on 9 measured activation energies (of β-hydride elimination from alkyls of B, Al and Ga, and of the decay of SiH4, Si2H6 and GeH4) missed its marks, as only 5 gave a saddle in PBE0. With ωB97M-V added for such saddles, 9 of the same cases give one, and ωB97M-V is off by a mean of 10 kJ/mol (6.3%), and most on Si2H6, whose saddle lies under its products. Its changes between like molecules are 83% off, and too few are clear for a verdict. Any complex of the two reactants isn't calculated here. Where a Lewis acid meets a base such as NH3 or H2O, the barrier from their complex can be higher by 100 kJ/mol or more."], "members": [{"member": "TiCp2Me2", "ωB97M-V": 97.9, "PBE0-D3(BJ)": 87.3, "r²SCAN-D4": 74.7, "ωB97M(2)": 115.9, "CCSD(T)": 110.0}, {"member": "ZrCp2Me2", "ωB97M-V": 99.5, "PBE0-D3(BJ)": 91.1, "r²SCAN-D4": 76.5, "ωB97M(2)": 107.7, "CCSD(T)": 107.2}, {"member": "HfCp2Me2", "ωB97M-V": 91.0, "PBE0-D3(BJ)": 81.6, "r²SCAN-D4": 67.5, "ωB97M(2)": 101.4, "CCSD(T)": 94.8}], "agreement": {"margin": 4.0, "all methods": {"on_each_member's_sign": {"agree": 3, "disagree": 0}, "on_each_pair's_order": {"agree": 2, "disagree": 0, "too_close_to_tell": 1}}, "PBE0-D3(BJ) against ωB97M-V": {"on_each_member's_sign": {"agree": 3, "disagree": 0}, "on_each_pair's_order": {"agree": 2, "disagree": 0, "too_close_to_tell": 1}, "mean_difference": -9.47, "mean_absolute_difference_as_percent_of_the_mean_size": 9.8, "mean_absolute_difference_in_changes_between_members_as_percent_of_their_mean_size": 25.9}, "r²SCAN-D4 against ωB97M-V": {"on_each_member's_sign": {"agree": 3, "disagree": 0}, "on_each_pair's_order": {"agree": 2, "disagree": 0, "too_close_to_tell": 1}, "mean_difference": -23.2, "mean_absolute_difference_as_percent_of_the_mean_size": 24.2, "mean_absolute_difference_in_changes_between_members_as_percent_of_their_mean_size": 5.9}, "ωB97M(2) against ωB97M-V": {"on_each_member's_sign": {"agree": 3, "disagree": 0}, "on_each_pair's_order": {"agree": 2, "disagree": 0, "too_close_to_tell": 1}, "mean_difference": 12.2, "mean_absolute_difference_as_percent_of_the_mean_size": 12.7, "mean_absolute_difference_in_changes_between_members_as_percent_of_their_mean_size": 115.3}, "CCSD(T) against ωB97M-V": {"on_each_member's_sign": {"agree": 3, "disagree": 0}, "on_each_pair's_order": {"agree": 2, "disagree": 0, "too_close_to_tell": 1}, "mean_difference": 7.87, "mean_absolute_difference_as_percent_of_the_mean_size": 8.2, "mean_absolute_difference_in_changes_between_members_as_percent_of_their_mean_size": 97.6}}}]}